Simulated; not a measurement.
{"formula": "Sr2Nb5O9", "space_group": "P4/mmm", "property": "phonon spectrum", "method": {"name": "harmonic phonons by finite displacements in r²SCAN", "program": "Our DFT code for the forces and phonopy 4.13 for the interpolation, with our own scripts for the force constants and sums", "known_error": "In our tests of r²SCAN, 11 of 136 crystals with a measured structure had an imaginary mode, and in 7 crystals whose lowest mode was at 20i to 73i cm⁻¹, VASP's lay within 9 cm⁻¹ of it."}, "notes": ["The force constants are from frozen waves at 6 distinct wavevectors, on a superlattice that is at least 8 Å across. The softest waves were calculated again with more k-points.", "The electrons are smeared by 0.15 eV, which weakens any anomaly that comes from the Fermi surface.", "The zone's boundary is listed only where a wave doubles the cell.", "In a metal an imaginary mode can depend on the functional: in our test on a compound without moments, one of about 70i cm⁻¹ in r²SCAN was a real 75 in PBEsol.", "The k-points can move a metal's low modes far: in our tests a denser mesh raised one by half in one metal, and made a large imaginary one real in another.", "The dispersion's lines are in the reciprocal axes of the conventional cell, and run from Γ up to the wave that doubles the primitive cell. A point with * is interpolated, which is least sure for the lowest branches, and can make a real mode imaginary. On a superlattice under 10 Å across, a low mode with * can be off by half or more, as one was in our test of HfVGe.", "A negative frequency is an imaginary one."], "caution": "Some of these results are doubtful; see the notes after them.", "values": {"has_imaginary_modes": true, "most_imaginary_frequency_cm-1": -32, "most_imaginary_at": "M", "highest_frequency_cm-1": 745, "optical_frequencies_at_gamma_cm-1": [67, 67, 67, 67, 85, 85, 100, 121, 153, 153, 160, 160, 175, 198, 199, 199, 242, 242, 242, 260, 272, 272, 280, 298, 308, 308, 315, 315, 317, 317, 405, 445, 477, 490, 490, 493, 510, 539, 539, 542, 542, 563, 563, 645, 703], "frequencies_at_zone_boundary_cm-1": {"M": [-32, 36, 36, 80, 80, 83, 93, 93, 94, 162, 162, 170, 191, 205, 205, 205, 217, 224, 225, 269, 269, 292, 292, 294, 295, 321, 341, 342, 342, 371, 371, 378, 397, 400, 471, 471, 476, 476, 550, 557, 574, 580, 605, 653, 657, 659, 659, 745], "A": [-31, 68, 68, 78, 78, 83, 94, 101, 101, 139, 139, 170, 191, 193, 206, 211, 211, 224, 269, 269, 270, 273, 294, 297, 297, 323, 330, 330, 342, 377, 377, 382, 390, 404, 470, 470, 477, 477, 547, 561, 573, 580, 610, 642, 659, 659, 667, 743], "Z": [40, 40, 49, 49, 77, 77, 82, 82, 82, 89, 130, 135, 135, 142, 184, 184, 199, 201, 201, 222, 222, 251, 261, 280, 280, 280, 299, 308, 308, 315, 315, 318, 318, 414, 444, 477, 483, 489, 489, 514, 539, 539, 542, 542, 563, 563, 648, 706], "X": [40, 73, 74, 81, 86, 90, 115, 118, 136, 140, 150, 163, 179, 191, 191, 199, 202, 239, 247, 254, 264, 266, 278, 279, 279, 288, 292, 300, 300, 344, 355, 370, 376, 413, 458, 465, 480, 488, 495, 505, 533, 540, 555, 585, 589, 630, 670, 716], "R": [67, 73, 74, 85, 89, 91, 117, 120, 128, 145, 146, 151, 158, 179, 193, 220, 220, 233, 247, 251, 255, 263, 277, 278, 279, 292, 295, 299, 301, 344, 352, 376, 377, 410, 455, 464, 483, 491, 492, 502, 533, 540, 555, 582, 587, 632, 670, 714]}, "dispersion_cm-1": {"(ζ, 0, 0)": {"ζ = 0": [0, 0, 0, 67, 67, 67, 67, 85, 85, 100, 121, 153, 153, 160, 160, 175, 198, 199, 199, 242, 242, 242, 260, 272, 272, 280, 298, 308, 308, 315, 315, 317, 317, 405, 445, 477, 490, 490, 493, 510, 539, 539, 542, 542, 563, 563, 645, 703], "ζ = 1/4*": [64, 66, 71, 77, 86, 90, 100, 103, 111, 125, 149, 158, 167, 170, 183, 202, 205, 205, 223, 240, 248, 258, 262, 264, 279, 292, 295, 309, 309, 330, 336, 338, 361, 397, 453, 473, 477, 488, 498, 504, 536, 541, 559, 563, 566, 617, 636, 709], "ζ = 1/2": [40, 73, 74, 81, 86, 90, 115, 118, 136, 140, 150, 163, 179, 191, 191, 199, 202, 239, 247, 254, 264, 266, 278, 279, 279, 288, 292, 300, 300, 344, 355, 370, 376, 413, 458, 465, 480, 488, 495, 505, 533, 540, 555, 585, 589, 630, 670, 716]}, "(ζ, ζ, 0)": {"ζ = 0": [0, 0, 0, 67, 67, 67, 67, 85, 85, 100, 121, 153, 153, 160, 160, 175, 198, 199, 199, 242, 242, 242, 260, 272, 272, 280, 298, 308, 308, 315, 315, 317, 317, 405, 445, 477, 490, 490, 493, 510, 539, 539, 542, 542, 563, 563, 645, 703], "ζ = 1/4*": [71, 77, 80, 82, 85, 91, 110, 124, 136, 139, 162, 172, 180, 195, 195, 210, 219, 226, 229, 236, 246, 269, 277, 278, 284, 284, 286, 311, 316, 349, 356, 362, 377, 390, 460, 470, 482, 491, 501, 518, 541, 550, 584, 594, 612, 613, 631, 718], "ζ = 1/2": [-32, 36, 36, 80, 80, 83, 93, 93, 94, 162, 162, 170, 191, 205, 205, 205, 217, 224, 225, 269, 269, 292, 292, 294, 295, 321, 341, 342, 342, 371, 371, 378, 397, 400, 471, 471, 476, 476, 550, 557, 574, 580, 605, 653, 657, 659, 659, 745]}, "(0, 0, ζ)": {"ζ = 0": [0, 0, 0, 67, 67, 67, 67, 85, 85, 100, 121, 153, 153, 160, 160, 175, 198, 199, 199, 242, 242, 242, 260, 272, 272, 280, 298, 308, 308, 315, 315, 317, 317, 405, 445, 477, 490, 490, 493, 510, 539, 539, 542, 542, 563, 563, 645, 703], "ζ = 1/4*": [24, 24, 49, 58, 58, 74, 74, 84, 84, 100, 122, 141, 141, 161, 174, 174, 198, 200, 200, 232, 232, 247, 261, 277, 277, 280, 298, 308, 308, 315, 315, 318, 318, 409, 445, 477, 488, 490, 490, 512, 539, 539, 542, 542, 563, 563, 646, 705], "ζ = 1/2": [40, 40, 49, 49, 77, 77, 82, 82, 82, 89, 130, 135, 135, 142, 184, 184, 199, 201, 201, 222, 222, 251, 261, 280, 280, 280, 299, 308, 308, 315, 315, 318, 318, 414, 444, 477, 483, 489, 489, 514, 539, 539, 542, 542, 563, 563, 648, 706]}}, "density_of_states": {"bin_width_cm-1": 40, "percent_of_modes": [0, 6, 10, 7, 7, 9, 9, 11, 5, 5, 1, 5, 6, 6, 4, 4, 2, 1, 1], "percent_imaginary": "<0.1"}, "mean_frequency_cm-1": null, "zero_point_energy_meV_per_atom": null, "vibrational_entropy_J_per_K_mol_atoms": null, "isochoric_heat_capacity_J_per_K_mol_atoms": null}, "structure": {"cell": {"a": 4.15, "c": 12.037}, "sites": [["Sr", "2g", 0, 0, 0.1696], ["Nb", "1c", 0.5, 0.5, 0], ["Nb", "2e", 0, 0.5, 0.5], ["Nb", "2h", 0.5, 0.5, 0.3353], ["O", "1b", 0, 0, 0.5], ["O", "2f", 0, 0.5, 0], ["O", "2h", 0.5, 0.5, 0.1612], ["O", "4i", 0, 0.5, 0.3226]], "relaxed_in": "r²SCAN", "starting_structure": "a measured one from the Crystallography Open Database"}, "ground_state": {"method": "r²SCAN", "program": "our DFT code", "energy_above_hull_meV_per_atom": 17, "magnetic_order": "none"}, "notes_on_the_results": {"notes": ["There are imaginary modes at 2 of the 6 wavevectors that were calculated. The lowest calculated mode is 32i cm⁻¹ at M. It has 100% of its kinetic energy on O, and moves the atoms mostly perpendicular to c. O moves furthest. So the crystal, as calculated, would distort at 0 K, unless zero-point motion prevents it. Heat can make such a structure stable, which harmonic phonons can't show.", "The sums over the modes don't count as values, since they need every mode to be real. With every imaginary mode taken as a real one of the same size, the sums over the zone give a mean frequency of 314 cm⁻¹, a zero-point energy of 58.5 meV per atom, and at 298 K an entropy of 22.3 and a heat capacity of 20.1 J/(K·mol of atoms). The lowest gap in the spectrum runs from 414 to 444 cm⁻¹.", "It's calculated as a metal, without LO–TO splitting, so if the real crystal has a gap, the top of each band of modes may be too low."]}, "run_times": {"this_property": ["Our DFT code, r²SCAN single point, 2 runs (16 atoms): 24 s (256 k-points) and 25 s (400 k-points) on 4 vCPUs (Intel Xeon).", "Our DFT code, r²SCAN single point, 69 runs: from 13 s (16 atoms, 256 k-points) to 2.2 min (32 atoms, 200 k-points) on 16 vCPUs, summing to 61 min.", "phonopy, phonon spectrum and thermal properties from given force constants (16 atoms): 1 s on 4 vCPUs (AMD EPYC).", "phonopy, phonon density of states from given force constants (16 atoms): 1 s on 4 vCPUs (AMD EPYC).", "phonopy, phonon dispersion from given force constants (16 atoms): 1 s on 4 vCPUs (AMD EPYC).", "Together these used 16 vCPU-hours."]}}